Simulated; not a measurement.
{"film": "amorphous In–Ga–Zn oxide (In:Ga:Zn = 1:4:1)", "defect": "an added H₂ molecule", "series": "H₂ molecules in amorphous In–Ga–Zn oxide (In:Ga:Zn = 1:4:1), from site to site", "method": "Plane-wave PAW DFT in our DFT code, at the one k-point (¼, ¼, ¼) and at the film's own fixed lattice. r²SCAN found the structures, with the middle of a smooth cutoff at 330 eV in the searches and then at 540 eV. HSE06, DD-PBE0 and HISS are single points at those structures, at 510 eV. DD-PBE0 has 1/ε∞ = 0.294 of exact exchange, by the film's calculated ε∞, and HISS is a double range-separated hybrid. An even number of electrons was relaxed without spin, and then tested for a lower magnetic state in r²SCAN, but in the hybrids only at saddles with a narrow gap. \"HSE06, relaxed\" is no single point, but has each structure converged again in HSE06. At each charge DFT relaxed starting structures about the site, and for a full shell that stayed there a learned potential proposed more. The lowest form at the site was taken, which needn't be the lowest in the cell. Where hops were searched, it then settled, step by step, into any lower minimum that it reaches with its electrons kept, either over less than 0.2 eV or, if that minimum is no hop away, by a way no higher than its lowest hop. Values are for the settled form unless they say otherwise. Only intact H₂ was searched, and a split pair may lie lower. Its turning is treated as a harmonic vibration, which is crude in a wide void. A formation energy has the Fermi level at the conduction edge, counts O from ½O₂ and H from ½H₂ at rest, and has Kumagai and Oba's correction for a charge's images. A level (q/q′) is the Fermi level at which those charges tie. Levels are counted from the same method's conduction edge in the perfect cell, with its atoms at rest, so a negative one is in the gap and a positive one in the band. That edge is at Γ, from a 2×2×2 mesh. Electrons that spread over more than a quarter of the atoms are the band's, and give no value. Atoms' shares and charges, lengths and harmonic wavenumbers are r²SCAN's. A free energy adds the ideal gas and three modes for each atom that comes or goes, and no other change in the film's vibrations or edges. To see whether the glass itself had relaxed, each full shell's form was undone, with any missing O put back in the best of up to 25 holes. A form one hop away wasn't, and may include such a gain. It's the end of one of the lowest few hops, and others may end lower. In, Ga and Zn count as bonded to O within 2.65, 2.35 and 2.5 Å, and to H within 2.45, 2.2 and 2.25. A bond to O is broken or made if it passes that by 0.15 Å on both sides. Coordinates are in Å from the O, the vacant site, the H or the middle of two H.", "film's_making": "The film is modelled by 8 cubic, periodic and stoichiometric cells of 174 atoms, with no surface and no hydrogen of their own. A learned potential cooled each from a melt, at 10 K/ps from 1,900 to 700 K, at no pressure. r²SCAN relaxed the cells to zero pressure, though a cube keeps a shear stress of about 1 GPa, and aged them: it put a vacancy (neutral, and +2) or a proton at each O, or a hydride beside each metal atom, relaxed, undid that and relaxed again, and kept any form that was over 0.04 eV lower with no O–O or metal–metal bond. A wider search can still find lower ones. A sputtered or ALD film isn't made so, and its structure may differ.", "known_errors": "At 34 sites r²SCAN's search was repeated with twice the effort and another seed. Of their 60 forms, 49 kept their energy within 0.05 eV. Seven came out lower, by up to 0.4 eV (about 30% of r²SCAN's gap), and four higher, by up to 0.75. Forms in five compositions were relaxed again in cells eight times as large, in r²SCAN at the lower cutoff and with no new search. Some bare vacancies then gave their electrons to the band, and fell by 0.4 to 1.5 eV (30% of r²SCAN's gap or more), so the small cell can hold forms that a film wouldn't. They were all three neutral ones whose filled level lay within 0.3 eV of the conduction edge, three of 13 from there to 0.7, and seven of nine at +1 within 0.6, but none of 13 deeper forms. With electrons kept at the defect, 39 levels moved by 0.05 eV (root mean square; 4% of that gap), and 81 formation energies by 0.06, but 20 others, in which more than five atoms move over 0.5 Å, by 0.18 (15%). At the same structures, 16 r²SCAN levels differed in VASP by 0.04 eV, and 40 formation energies by 0.07 (root mean squares; 3 and 5% of the gap). From each method's conduction edge, 29 levels lay on average 0.57 eV higher in r²SCAN than in the RPA with G₀W₀'s edge, and 0.40 higher in HSE06 (19 and 14% of G₀W₀'s gap). DD-PBE0's and HISS's differed from the RPA's by 2 and 5% of it (root mean squares), though their gaps are 17% wider.", "lab_check": "We found no measured energy of H₂ in such a film, so that is unchecked. In crystalline ZnO, r²SCAN's harmonic H–H stretch was 1.4% under the one that measured lines imply.", "cell": {"atoms": "In12 Ga48 Zn12 O102", "side_Å": 12.82, "film's_density_g/cm³": 5.53}, "site": "cell 2, site 144, an O that was chosen beside its cell's widest void", "cell's_gap_eV": {"r²SCAN": 1.83, "HSE06": 2.99, "DD-PBE0": 4.13, "HISS": 3.94, "HSE06, relaxed": 3.02}, "charges": [{"charge": "0", "starting_structures": "33, of which 4 went to another place or bonding", "hydrogen_is": "H₂", "hydrogen": [{"nearest_O_Å": 2.101, "other_H_Å": 0.743, "Bader_charge_e": 0.02}, {"nearest_O_Å": 2.251, "other_H_Å": 0.743, "Bader_charge_e": -0.03}], "from_the_chosen_site_Å": 2.26, "film's_change": {"furthest_move": "O by 0.16 Å"}, "atoms_within_3.5_Å_xyz": "H 0.31 -0.13 0.15; H -0.31 0.13 -0.15; O 1.14 -1.33 1.66; O -1.52 2.03 -0.25; O -0.22 -1.23 -2.28; O 1.75 2.13 0.39; O -2.64 -0.76 -0.69; In 0.28 2.68 -1.17; Ga -0.45 -1.29 2.67; Ga -1.72 -2.04 -1.62; In -2.94 0.63 0.86; O 1.01 1.48 -2.68; O -2.05 -0.41 2.51; O 2.73 -0.84 -1.65; Ga 0.84 2.80 1.80; Ga 1.47 -1.94 -2.46", "H's_wavenumbers_cm⁻¹": [4367, 578, 503, 429, 324, 235], "formation_energy_eV": {"r²SCAN": 0.28, "HSE06": 0.37, "DD-PBE0": 0.35, "HISS": 0.29, "HSE06, relaxed": 0.37}, "to_add_for_a_free_energy_eV": {"for its H, against 0.05 bar of H₂": {"100 °C": 0.59, "250 °C": 0.8, "400 °C": 1.0}}}], "note_on_the_runs": "A run of rough relaxations has up to four, with the time of all and the steps of the longest.", "run_times": ["rough r²SCAN relaxations of a search, in our DFT code, 11 runs (174 to 176 atoms): 38 to 446 s each on 8 vCPUs (AMD EPYC, Intel Xeon).", "relaxations with a learned potential, and not DFT (176 atoms): 5 s on one shared H100.", "r²SCAN relaxation and single point, in our DFT code, 2 runs (174 to 176 atoms): 178 to 232 s each on 8 vCPUs (AMD EPYC).", "single points in HSE06, DD-PBE0, HISS, with the search for lower states, in our DFT code, 2 runs (174 to 176 atoms): 41 to 43 s each on one H100.", "HSE06 relaxation and single point, in our DFT code, 2 runs (174 to 176 atoms): 23 to 38 s each on one H100.", "r²SCAN force constants by finite differences, in our DFT code (176 atoms): 432 s on 8 vCPUs (AMD EPYC).", "the molecule H₂ in each method, in our DFT code (2 atoms): 68 s on one H200.", "single points in r²SCAN, HSE06, DD-PBE0, HISS, with the search for lower states, in our DFT code (174 atoms): 160 s on one H100.", "single points in HSE06, with the search for lower states, in our DFT code (174 atoms): 41 s on one H100."]}